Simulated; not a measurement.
{"formula": "Mo2Mn4Zn3C3", "space_group": "C2/c", "property": "Bader charges", "method": {"name": "r²SCAN, with Bader's analysis of the density", "program": "our DFT code", "known_error": "In our tests on over 100 crystals, our DFT code's and VASP's mean charges of an element differed by 0.01 e in the median, and by about 0.3 e at most, in perchlorates, where our DFT code's match a calculation with all the electrons."}, "notes": ["A Bader charge is not an oxidation state: in a salt it's usually smaller, and in an alloy it also counts how the atoms share the space.", "Our own script averages the atoms' charges, and gives any maximum of the density on a bond between two like atoms of a non-metal or metalloid to those atoms.", "Electrons between the atoms, as in an electride, count as an atom's unless the density has a maximum there.", "The remaining notes are on the crystal's structure and ground state.", "r²SCAN can give a metal moments that are too large, or that the real one lacks, and can choose the wrong order."], "values": {"mean_charges_e": {"Mo": 0.98, "Mn": 0.77, "Zn": -0.24, "C": -1.45}, "mean_basin_volumes_Å3": {"Mo": 14.2, "Mn": 10.3, "Zn": 15.3, "C": 9.5}}, "structure": {"cell": {"a": 8.826, "b": 5.082, "c": 13.145, "beta": 102.99}, "sites": [["Mo", "8f", 0.0544, 0.0847, 0.9088], ["Mn", "8f", 0.1113, 0.4166, 0.0851], ["Mn", "8f", 0.222, 0.4157, 0.4149], ["Zn", "4e", 0, 0.5312, 0.25], ["Zn", "8f", 0.1927, 0.1095, 0.2499], ["C", "4c", 0.25, 0.25, 0], ["C", "8f", 0.0847, 0.2539, 0.5]], "relaxed_in": "r²SCAN", "starting_structure": "a calculated one from the Open Quantum Materials Database"}, "ground_state": {"method": "r²SCAN", "program": "our DFT code", "energy_above_hull_meV_per_atom": 54, "magnetic_order": "antiferromagnetic"}, "run_times": {"this_property": ["Our DFT code, r²SCAN single point with Bader charges (24 atoms, 300 k-points, spin-polarised): 3.6 min on 16 vCPUs (Intel Xeon)."]}}